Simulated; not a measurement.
{"formula": "CuGaTeS", "space_group": "Cc", "property": "band gap under pressure", "method": {"name": "r²SCAN, from cells of slightly less and more volume with the shape and atoms relaxed, at 0 K", "program": "dft", "known_error": "In our tests of r²SCAN on nine mostly stiff crystals without moments, the gap's dE/d ln V was on average 1.0 eV from the measured one and its dE/dP 7 meV per GPa, though a soft crystal's error per GPa can be many times that."}, "notes": ["The slopes leave out spin–orbit coupling, which can change them.", "The remaining notes are on the crystal's structure and ground state.", "r²SCAN puts Cu's and Ag's filled d levels too high, so such a compound's gap is typically 0.6 to 1.1 eV too narrow, and can close."], "values": {"gap_slope_with_pressure_meV_per_GPa": 72.5, "gap_slope_with_log_volume_eV": -4.88, "least_direct_gap_slope_with_log_volume_eV": -4.88, "hydrostatic_bulk_modulus_GPa": 67.4}, "structure": {"cell": {"a": 8.021, "b": 8.025, "c": 6.854, "beta": 124.91}, "sites": [["Cu", "4a", 0, 0.1517, 0], ["Ga", "4a", 0.0433, 0.3916, 0.4996], ["Te", "4a", 0.1456, 0.1189, 0.7502], ["S", "4a", 0.1524, 0.3752, 0.2495]], "relaxed_in": "r²SCAN", "starting_structure": "a calculated one from the Open Quantum Materials Database"}, "ground_state": {"method": "r²SCAN", "program": "dft", "energy_above_hull_meV_per_atom": 40, "band_gap_eV": 0.92, "band_gap_with_spin_orbit_eV": 0.89, "magnetic_order": "none"}, "notes_on_the_results": {"notes": ["With 2% less and more volume (steps of 0.02 in ln V), and the shape and atoms relaxed, the pressure changes by +1.41 and −1.28 GPa, which is a bulk modulus of 67.4 GPa. Each 1% of volume changes a by 0.35%, b by 0.35% and c by 0.32%, and the angles too.", "The r²SCAN gap changes by +99 meV when squeezed and by −96 meV when stretched, so dE/d ln V is −4.88 eV and dE/dP is 72.5 meV per GPa.", "The gap stays direct, so the least direct gap has nearly the same slope."]}, "run_times": {"this_property": ["r²SCAN relaxation in a fixed cell, 7 runs (8 atoms, 200 k-points): from 10 s (1 step) to 23 s (5 steps) on 16 vCPUs (AMD EPYC), summing to 1.9 min.", "r²SCAN single point with band energies, 3 runs (8 atoms): from 21 s (60 k-points, bands at 73 k-points) to 28 s (128 k-points, bands at 59 k-points) on 4 vCPUs (AMD EPYC), summing to 74 s.", "Together these used 35 vCPU-minutes."]}}